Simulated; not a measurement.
{"film": "amorphous In–Ga–Zn oxide (In:Ga:Zn = 2:1:1)", "defect": "an oxygen vacancy", "method": "Plane-wave PAW DFT in VASP 6.6.1, with the potentials In_d, Ga_d_GW, Zn, O and H, at 450 eV, in a periodic amorphous cell of about 72 metal atoms, made self-consistent at the one k-point (¼, ¼, ¼). Each run begins with a rough one in PBEsol, which in a charged cell gives a BRMIX warning, as it starts from neutral atoms. Every run is a single point at a structure that r²SCAN relaxed in our DFT code, in a cell that a learned potential had quenched. A defect's structure is a minimum from a search about one site. It needn't be the lowest there, nor its charge the stable one. The cell has one defect for about 100 O, and a uniform background cancels any charge. Its O are matched to the perfect film's by the least movement, which also names any vacant site, and a distance from the defect is from the nearest of that site and its H. r²SCAN and LAK are meta-GGAs, and HSE06 is a screened hybrid. A hyperfine coupling, as ESR or ENDOR sees it, is between the cell's one unpaired electron and a nucleus, with the atoms at rest, scalar relativity and no spin–orbit coupling. It has an isotropic (Fermi contact) part and a dipolar one, and its principal values include both. The core's polarisation is included for O, and left out for the metals. The nuclear g-factors are 5.586 for ¹H, −0.758 for ¹⁷O, 1.231 for ¹¹⁵In, 1.344 for ⁶⁹Ga and 0.350 for ⁶⁷Zn, from PySCF's table. An atom's spin is that within its own sphere, so the atoms' spins add up to less than one, and H's small sphere holds only about 37% of a neutral H atom's. The spread is the share of the atoms over which the spin lies, by the participation ratio of their spins' sizes. The pattern's standard deviation is that in field of all the ESR lines together, resolved splittings included, from the couplings of all the cell's In, Ga and H, taken as those isotopes, over all directions, at a g of 2 and in a much greater field. It isn't one line's width, and where one nucleus gives most of it, ESR may see separate lines. In, Ga and Zn count as bonded to O within 2.65, 2.35 and 2.5 Å, and to H within 2.45, 2.2 and 2.25, and H to O within 1.3.", "film's_making": "The film is modelled by 8 cubic, periodic and stoichiometric cells of 171 atoms, with no surface and no hydrogen of their own. A learned potential cooled each from a melt, at 10 K/ps from 1,900 to 700 K, at no pressure. r²SCAN relaxed the cells to zero pressure, though a cube keeps a shear stress of about 1 GPa, and aged them: it put a vacancy (neutral, and +2) or a proton at each O, or a hydride beside each metal atom, relaxed, undid that and relaxed again, and kept any form that was over 0.04 eV lower with no O–O or metal–metal bond. A wider search can still find lower ones. A sputtered or ALD film isn't made so, and its structure may differ.", "known_errors": "Such a form is almost never the stable one, and many sites have none. Of about 2,100, 99% lay over the mean of the two neighbouring charges in HSE06, and a neutral H atom by 1.7 to 3.2 eV. In eight small radicals in r²SCAN, each element's largest principal values were on average within 3% of those of PySCF with all electrons. In another, whose spin lies in a p orbital of O, r²SCAN's isotropic part there was 50% too large, and HSE06's 4%. At a Zn with spin in its d shell, the core's term that is left out can exceed the isotropic coupling. In six defects' cells in r²SCAN, four k-points moved the largest isotropic coupling by at most 3%, though in three the gap closed, so a larger cell, which wasn't tried, might not hold the electron so. LAK's and HSE06's values are at r²SCAN's structure, and would differ at their own. No second code has repeated a film.", "lab_check": "Against the largest principal values at ten nuclei, of interstitial Zn in ZnSe, H in CaF₂, muonium in MgO and the radicals ZnH, GaO and InO, HSE06's median miss was 5%, with eight within 30%, which passes our bars of 15% and three quarters. r²SCAN's was 5%, and LAK's 6%. But the only Ga and In among them, in GaO and InO, were 46 and 68% too small in HSE06, 30 and 44% in r²SCAN, and 10 and 12% in LAK. We found no measured coupling of a vacancy, or in a film.", "series": "Hyperfine couplings: oxygen vacancies in amorphous In–Ga–Zn oxide (In:Ga:Zn = 2:1:1)", "cell": {"name": "cell 6, site 140", "atoms_with_no_defect": "In36 Ga18 Zn18 O99", "side_Å": 13.0, "film's_density_g/cm³": 6.1}, "charge": "+1", "metals_about_the_vacant_site_in_the_perfect_film": "InGaZn", "atoms_within_4_Å_of_the_defect_or_described_below,_by_their_numbers_in_this_cell,_xyz_in_Å": "the vacant site: 0.00 0.00 0.00; Ga 40: 1.01 0.37 -1.25; In 9: 1.28 0.17 1.92; Zn 60: -2.51 0.18 -0.52; O 133: -2.01 -1.63 -0.95; O 143: 0.63 -0.83 -2.70; O 169: 0.78 2.10 -1.85; O 101: -0.50 0.75 2.82; O 159: 2.65 1.41 1.01; O 105: 2.81 0.06 -1.54; O 165: -2.87 0.75 1.30; O 161: -2.26 2.07 -1.14; Ga 49: -1.41 -3.06 0.08; O 74: -0.24 -3.11 1.50; O 85: 2.02 -1.65 2.33; Zn 69: -2.33 2.49 0.90; Ga 44: -2.29 0.14 2.94; Zn 64: 1.98 3.13 1.06; O 166: -2.30 -1.70 2.71; In 5: -0.68 -2.50 -2.98; In 13: -1.14 2.37 -2.95; In 27: 0.62 -0.04 -4.89; In 12: 2.76 2.27 -2.83", "about_this_form": ["A wider search in r²SCAN has since found a lower form at this site and charge."], "electrons": "one more than O²⁻, OH⁻, H⁻ and H₂ need", "spin's_spread": {"r²SCAN": 0.036, "LAK": 0.037, "HSE06": 0.032}, "atom_with_the_most_spin_in_its_sphere": {"r²SCAN": "Ga 40", "LAK": "Ga 40", "HSE06": "Ga 40"}, "nuclei,_which_are_any_H_and_the_atoms_with_the_most_spin_or_contact_density": [{"nucleus": "⁶⁹Ga of atom 40", "neighbours": "O at 1.84, 1.86 and 1.92 Å; nearest metal In at 3.00 Å", "from_the_defect_Å": 1.65, "in_the_perfect_film": "O at 1.80, 1.85, 1.88 and 1.93 Å; nearest metal In at 2.98 Å", "moved_from_there_Å": 0.15, "spin_in_s,_p_and_d": {"r²SCAN": "0.096 0.114 0.003", "LAK": "0.099 0.111 0.002", "HSE06": "0.100 0.116 0.005"}, "isotropic_coupling_MHz": {"r²SCAN": 1836, "LAK": 1918, "HSE06": 1871}, "principal_values_MHz": {"r²SCAN": [1763, 1765, 1979], "LAK": [1842, 1843, 2069], "HSE06": [1796, 1798, 2020]}}, {"nucleus": "¹⁷O of atom 159", "neighbours_(and_how_many_O_each_metal_has)": "Zn at 1.85 Å (3 O), In at 2.07 Å (4 O), In at 2.17 Å (6 O)", "from_the_defect_Å": 3.17, "in_the_perfect_film": "Zn at 1.84 Å (3 O), In at 2.10 Å (5 O), In at 2.16 Å (6 O)", "moved_from_there_Å": 0.13, "spin_in_s,_p_and_d": {"r²SCAN": "0.004 0.067 0.000", "LAK": "0.004 0.068 0.000", "HSE06": "0.005 0.066 0.000"}, "isotropic_coupling_MHz": {"r²SCAN": -36.2, "LAK": -38.8, "HSE06": -36.1}, "principal_values_MHz": {"r²SCAN": [-22.4, -23.1, -63.0], "LAK": [-25.9, -26.6, -64.0], "HSE06": [-22.3, -23.1, -62.9]}}, {"nucleus": "¹⁷O of atom 169", "neighbours_(and_how_many_O_each_metal_has)": "Ga at 1.84 Å (3 O), In at 2.21 Å (6 O), In at 2.23 Å (5 O)", "from_the_defect_Å": 2.9, "in_the_perfect_film": "Ga at 1.85 Å (4 O), In at 2.16 Å (6 O), In at 2.24 Å (5 O)", "moved_from_there_Å": 0.15, "spin_in_s,_p_and_d": {"r²SCAN": "0.004 0.055 0.000", "LAK": "0.004 0.060 0.000", "HSE06": "0.004 0.053 0.000"}, "isotropic_coupling_MHz": {"r²SCAN": -35.9, "LAK": -38.2, "HSE06": -34.8}, "principal_values_MHz": {"r²SCAN": [-24.5, -24.9, -58.3], "LAK": [-26.7, -27.2, -60.7], "HSE06": [-23.5, -23.9, -56.9]}}, {"nucleus": "¹¹⁵In of atom 9", "neighbours": "O at 2.01, 2.07, 2.07 and 2.25 Å; nearest metal Zn at 3.16 Å", "from_the_defect_Å": 2.31, "in_the_perfect_film": "O at 2.03, 2.09, 2.10, 2.12 and 2.39 Å; nearest metal Zn at 3.18 Å", "moved_from_there_Å": 0.2, "spin_in_s,_p_and_d": {"r²SCAN": "0.008 0.018 0.011", "LAK": "0.006 0.017 0.011", "HSE06": "0.010 0.019 0.011"}, "isotropic_coupling_MHz": {"r²SCAN": 230, "LAK": 158, "HSE06": 254}, "principal_values_MHz": {"r²SCAN": [199, 202, 289], "LAK": [125, 129, 221], "HSE06": [220, 223, 318]}}, {"nucleus": "¹¹⁵In of atom 27", "neighbours": "O at 2.12, 2.15, 2.23, 2.23, 2.24 and 2.33 Å; nearest metal Zn at 2.89 Å", "from_the_defect_Å": 4.93, "in_the_perfect_film": "O at 2.14, 2.14, 2.21, 2.21, 2.26 and 2.27 Å; nearest metal Zn at 2.86 Å", "moved_from_there_Å": 0.07, "spin_in_s,_p_and_d": {"r²SCAN": "0.002 0.001 0.001", "LAK": "0.002 0.001 0.001", "HSE06": "0.002 0.001 0.001"}, "isotropic_coupling_MHz": {"r²SCAN": 64.9, "LAK": 51.4, "HSE06": 56.3}, "principal_values_MHz": {"r²SCAN": [62.8, 63.2, 68.8], "LAK": [49.2, 49.5, 55.5], "HSE06": [54.3, 54.6, 60.0]}}, {"nucleus": "¹¹⁵In of atom 12", "neighbours": "O at 2.13, 2.15, 2.16, 2.17, 2.21 and 2.56 Å; nearest metal Ga at 3.03 Å", "from_the_defect_Å": 4.56, "in_the_perfect_film": "O at 2.10, 2.14, 2.16, 2.18, 2.18 and 2.65 Å; nearest metal Ga at 3.02 Å", "moved_from_there_Å": 0.11, "spin_in_s,_p_and_d": {"r²SCAN": "0.002 0.001 0.000", "LAK": "0.001 0.000 0.000", "HSE06": "0.002 0.000 0.000"}, "isotropic_coupling_MHz": {"r²SCAN": 48.3, "LAK": 38.4, "HSE06": 43.6}, "principal_values_MHz": {"r²SCAN": [46.8, 47.2, 50.9], "LAK": [37.1, 37.2, 41.0], "HSE06": [42.1, 42.4, 46.2]}}], "ESR_pattern's_standard_deviation_mT": {"whole": {"r²SCAN": 77.8, "LAK": 78.9, "HSE06": 79.8}, "without_the_nucleus_that_adds_most": {"r²SCAN": 25.6, "LAK": 18.4, "HSE06": 27.6}}, "run_times": ["r²SCAN single point with spin, and hyperfine couplings, in VASP (170 atoms): 2,706 s on 16 vCPUs (Intel Xeon).", "LAK single point with spin, and hyperfine couplings, in VASP (170 atoms): 2,698 s on 16 vCPUs (AMD EPYC).", "HSE06 single point with spin, and hyperfine couplings, in VASP (170 atoms): 3,961 s on 32 vCPUs (Intel Xeon)."]}